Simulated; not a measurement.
{"formula": "BaY2ZnO5", "space_group": "Pnma", "property": "Raman spectrum", "method": {"name": "harmonic modes at Γ, from force constants, Born charges and Raman tensors by perturbation theory in r²SCAN, with Placzek's formula for a powder's areas at 532 nm and 300 K, off resonance", "program": "The DFT code, with our own scripts for the modes, their symmetries and their areas", "known_error": "In our tests on 40 insulators, half of 110 measured Raman lines were met within 1.4%, and nine in ten within 7%; the line of largest area was the one that is measured strongest in 8 of 10 crystals (whose spectra we took from memory), and no efficiency was set against a measured one."}, "notes": ["Strongest means of largest area. Widths aren't calculated, and a narrow line may stand taller.", "Only a few kinds of bond are examined in naming a mode's motion, so it may also stretch others.", "The remaining notes are on the crystal's structure and ground state.", "The gap in r²SCAN is typically 20 to 30% too narrow, by our tests."], "caution": "Some of these results are doubtful; see the notes after them.", "values": {"lines_allowed_by_symmetry": 54, "strongest_line_cm-1": 412, "strongest_line_percent_of_area": 9, "strongest_line_efficiency_1e-9_per_cm_per_sr": 15, "total_efficiency_1e-9_per_cm_per_sr": 160, "lines": [{"frequency_cm-1": 59, "symmetry": "B3g", "area_percent_of_strongest": 3, "kinetic_energy_and_motion": "Y 34%, Ba 29%, O 25%"}, {"frequency_cm-1": 65, "symmetry": "Ag", "area_percent_of_strongest": 5, "kinetic_energy_and_motion": "Ba 72%, Y 18%"}, {"frequency_cm-1": 77, "symmetry": "B2g", "area_percent_of_strongest": 31, "kinetic_energy_and_motion": "Ba 94%"}, {"frequency_cm-1": 92, "symmetry": "Ag", "area_percent_of_strongest": 69, "kinetic_energy_and_motion": "Ba 80%, Zn 18%"}, {"frequency_cm-1": 98, "symmetry": "B1g", "area_percent_of_strongest": 20, "kinetic_energy_and_motion": "Ba 87%"}, {"frequency_cm-1": 107, "symmetry": "B1g", "area_percent_of_strongest": "<1", "kinetic_energy_and_motion": "Zn 46%, O 40%; shifts ZnO₅ groups"}, {"frequency_cm-1": 107, "symmetry": "B2g", "area_percent_of_strongest": 16, "kinetic_energy_and_motion": "Ba 90%"}, {"frequency_cm-1": 115, "symmetry": "B3g", "area_percent_of_strongest": 17, "kinetic_energy_and_motion": "Ba 54%, O 38%"}, {"frequency_cm-1": 118, "symmetry": "Ag", "area_percent_of_strongest": 17, "kinetic_energy_and_motion": "Y 41%, Ba 25%, Zn 18%"}, {"frequency_cm-1": 124, "symmetry": "B1g", "area_percent_of_strongest": "<1", "kinetic_energy_and_motion": "O 50%, Y 36%"}, {"frequency_cm-1": 138, "symmetry": "B3g", "area_percent_of_strongest": 3, "kinetic_energy_and_motion": "O 65%"}, {"frequency_cm-1": 146, "symmetry": "B2g", "area_percent_of_strongest": 2, "kinetic_energy_and_motion": "Zn 52%, Y 38%"}, {"frequency_cm-1": 148, "symmetry": "Ag", "area_percent_of_strongest": 3, "kinetic_energy_and_motion": "Y 79%"}, {"frequency_cm-1": 165, "symmetry": "B2g", "area_percent_of_strongest": "<1", "kinetic_energy_and_motion": "Y 63%, Zn 29%"}, {"frequency_cm-1": 172, "symmetry": "B2g", "area_percent_of_strongest": "<1", "kinetic_energy_and_motion": "Y 73%"}, {"frequency_cm-1": 172, "symmetry": "B3g", "area_percent_of_strongest": 64, "kinetic_energy_and_motion": "Zn 52%, O 38%"}, {"frequency_cm-1": 172, "symmetry": "Ag", "area_percent_of_strongest": 20, "kinetic_energy_and_motion": "Y 58%, Zn 31%"}, {"frequency_cm-1": 177, "symmetry": "B2g", "area_percent_of_strongest": 2, "kinetic_energy_and_motion": "Y 58%, Zn 28%"}, {"frequency_cm-1": 186, "symmetry": "B1g", "area_percent_of_strongest": 4, "kinetic_energy_and_motion": "Y 63%, Zn 20%, O 17%"}, {"frequency_cm-1": 202, "symmetry": "B3g", "area_percent_of_strongest": 22, "kinetic_energy_and_motion": "O 50%, Y 42%"}, {"frequency_cm-1": 203, "symmetry": "Ag", "area_percent_of_strongest": 22, "kinetic_energy_and_motion": "Y 59%, Zn 29%"}, {"frequency_cm-1": 212, "symmetry": "B1g", "area_percent_of_strongest": "<1", "kinetic_energy_and_motion": "O 78%, Y 18%"}, {"frequency_cm-1": 215, "symmetry": "B3g", "area_percent_of_strongest": 3, "kinetic_energy_and_motion": "Y 67%, O 26%"}, {"frequency_cm-1": 220, "symmetry": "Ag", "area_percent_of_strongest": 6, "kinetic_energy_and_motion": "Y 57%, Zn 37%"}, {"frequency_cm-1": 230, "symmetry": "B2g", "area_percent_of_strongest": 48, "kinetic_energy_and_motion": "Y 62%, Zn 19%, O 18%"}, {"frequency_cm-1": 260, "symmetry": "B2g", "area_percent_of_strongest": 2, "kinetic_energy_and_motion": "O 35%, Y 32%, Zn 31%"}, {"frequency_cm-1": 269, "symmetry": "Ag", "area_percent_of_strongest": 29, "kinetic_energy_and_motion": "O 77%; bends ZnO₅ groups"}, {"frequency_cm-1": 276, "symmetry": "B2g", "area_percent_of_strongest": 29, "kinetic_energy_and_motion": "O 47%, Y 44%"}, {"frequency_cm-1": 279, "symmetry": "B1g", "area_percent_of_strongest": "<1", "kinetic_energy_and_motion": "O 64%, Y 25%"}, {"frequency_cm-1": 284, "symmetry": "Ag", "area_percent_of_strongest": 74, "kinetic_energy_and_motion": "O 56%, Y 23%, Zn 21%"}, {"frequency_cm-1": 286, "symmetry": "B1g", "area_percent_of_strongest": 46, "kinetic_energy_and_motion": "O 86%; stretches Y–O"}, {"frequency_cm-1": 287, "symmetry": "B3g", "area_percent_of_strongest": 8, "kinetic_energy_and_motion": "O 79%, Y 20%; stretches Y–O"}, {"frequency_cm-1": 291, "symmetry": "Ag", "area_percent_of_strongest": 46, "kinetic_energy_and_motion": "O 53%, Y 43%; stretches Y–O"}, {"frequency_cm-1": 304, "symmetry": "B3g", "area_percent_of_strongest": 20, "kinetic_energy_and_motion": "O 85%; bends ZnO₅ groups"}, {"frequency_cm-1": 321, "symmetry": "B1g", "area_percent_of_strongest": 3, "kinetic_energy_and_motion": "O 63%, Y 33%"}, {"frequency_cm-1": 342, "symmetry": "B1g", "area_percent_of_strongest": 63, "kinetic_energy_and_motion": "O 98%; stretches Y–O"}, {"frequency_cm-1": 346, "symmetry": "B3g", "area_percent_of_strongest": 14, "kinetic_energy_and_motion": "O 96%; stretches Zn–O antisymmetrically"}, {"frequency_cm-1": 351, "symmetry": "Ag", "area_percent_of_strongest": 17, "kinetic_energy_and_motion": "O 95%; stretches Y–O"}, {"frequency_cm-1": 354, "symmetry": "B2g", "area_percent_of_strongest": 2, "kinetic_energy_and_motion": "O 98%; bends ZnO₅ groups"}, {"frequency_cm-1": 382, "symmetry": "B1g", "area_percent_of_strongest": 29, "kinetic_energy_and_motion": "O 99%; bends ZnO₅ groups"}, {"frequency_cm-1": 383, "symmetry": "B3g", "area_percent_of_strongest": 8, "kinetic_energy_and_motion": "O 100%; bends ZnO₅ groups"}, {"frequency_cm-1": 412, "symmetry": "Ag", "area_percent_of_strongest": 100, "kinetic_energy_and_motion": "O 98%; bends ZnO₅ groups"}, {"frequency_cm-1": 427, "symmetry": "B2g", "area_percent_of_strongest": "<1", "kinetic_energy_and_motion": "O 92%; bends ZnO₅ groups"}, {"frequency_cm-1": 448, "symmetry": "Ag", "area_percent_of_strongest": 80, "kinetic_energy_and_motion": "O 96%; stretches Zn–O antisymmetrically"}, {"frequency_cm-1": 454, "symmetry": "B2g", "area_percent_of_strongest": 23, "kinetic_energy_and_motion": "O 95%; bends ZnO₅ groups"}, {"frequency_cm-1": 460, "symmetry": "B1g", "area_percent_of_strongest": 17, "kinetic_energy_and_motion": "O 98%; stretches Zn–O antisymmetrically"}, {"frequency_cm-1": 467, "symmetry": "Ag", "area_percent_of_strongest": 5, "kinetic_energy_and_motion": "O 95%; bends ZnO₅ groups"}, {"frequency_cm-1": 470, "symmetry": "B3g", "area_percent_of_strongest": "<1", "kinetic_energy_and_motion": "O 98%; stretches Zn–O antisymmetrically"}, {"frequency_cm-1": 497, "symmetry": "B2g", "area_percent_of_strongest": 13, "kinetic_energy_and_motion": "O 94%; stretches Zn–O antisymmetrically"}, {"frequency_cm-1": 516, "symmetry": "Ag", "area_percent_of_strongest": 28, "kinetic_energy_and_motion": "O 96%; stretches Zn–O antisymmetrically"}, {"frequency_cm-1": 539, "symmetry": "B2g", "area_percent_of_strongest": 1, "kinetic_energy_and_motion": "O 90%; stretches Y–O"}, {"frequency_cm-1": 570, "symmetry": "B2g", "area_percent_of_strongest": "<1", "kinetic_energy_and_motion": "O 98%; bends ZnO₅ groups"}, {"frequency_cm-1": 588, "symmetry": "B2g", "area_percent_of_strongest": 5, "kinetic_energy_and_motion": "O 96%; stretches Zn–O"}, {"frequency_cm-1": 602, "symmetry": "Ag", "area_percent_of_strongest": 19, "kinetic_energy_and_motion": "O 99%; stretches Zn–O symmetrically"}], "optical_modes_by_where_symmetry_allows_them": {"Raman": "16Ag + 11B1g + 16B2g + 11B3g", "infrared": "15B1u + 10B2u + 15B3u", "neither Raman nor infrared": "11Au"}, "mean_electronic_permittivity": 4.2}, "structure": {"cell": {"a": 12.328, "b": 5.71, "c": 7.073}, "sites": [["Ba", "4c", 0.1004, 0.25, 0.0769], ["Y", "4c", 0.2079, 0.25, 0.6198], ["Y", "4c", 0.4255, 0.25, 0.8994], ["Zn", "4c", 0.3497, 0.25, 0.3087], ["O", "4c", 0.3993, 0.25, 0.5738], ["O", "8d", 0.0657, 0.5029, 0.6659], ["O", "8d", 0.2249, 0.4984, 0.358]], "relaxed_in": "r²SCAN", "starting_structure": "a measured one from the Crystallography Open Database"}, "ground_state": {"method": "r²SCAN", "program": "dft", "energy_above_hull_meV_per_atom": 1, "magnetic_order": "none"}, "notes_on_the_results": {"notes": ["The line at 448 cm⁻¹ is 80% as strong as the strongest, so a small error could make them change places.", "In the vibration at 412 cm⁻¹, with the largest move of an atom taken as 0.1 Å, the first-order changes of length include −0.04 to +0.09 Å for Y–O (2.29 to 2.38 Å long, and changing most at 2.38) and −0.10 to 0.00 Å for Ba–O (2.70 to 3.08 Å long, and changing most at 2.70).", "For the three strongest lines, the sites with at least 15% of the kinetic energy are: O2 (47%) and O1 (40%) in the Ag line at 412 cm⁻¹; O3 (54%) and O1 (39%) in the Ag line at 448 cm⁻¹; O2 (27%), Zn (21%) and O1 (15%) in the Ag line at 284 cm⁻¹. An element's sites are numbered in the structure's order.", "A separate calculation of its harmonic spectrum, by frozen waves, found no imaginary mode at its own wavevectors."]}, "run_times": {"this_property": ["r²SCAN DFPT Γ-point phonons, permittivity and Born charges with their ground state (36 atoms, 24 k-points, further k-points of its own for the field's response): 3.0 min on 16 vCPUs (AMD EPYC).", "r²SCAN DFPT Raman tensors and χ⁽²⁾ with their ground state (36 atoms, 18 k-points, 32-point k-mesh for the density and further k-points of its own for the field's response): 3.5 min on 16 vCPUs (AMD EPYC).", "Together these used 1.7 vCPU-hours."]}}